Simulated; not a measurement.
{"series": "Ions by the loss of Cl from VClₙ, in the gas", "what_changes": "the number of Cl ligands, n", "about": "These values are gathered from the members' own records, and the series may have further members that aren't given here. A pair of members is compared in the methods that have both. The methods disagree on it if two put it in opposite orders, each by more than any stated margin, and it's otherwise too close to tell if one is within that margin. Signs are counted likewise. A percentage is null where the mean size is within the margin. Agreement between methods doesn't show that they're right.", "quantities": [{"quantity": "the threshold at 0 K of dissociative attachment, with the electron on what is lost, in eV", "methods_and_checks": ["A threshold is the least energy that an electron has to bring for the parts at rest, with no barrier or resonance calculated, and a negative one means that the step gives out energy. Single points in PySCF, in a triple-zeta basis with diffuse functions (quadruple zeta for CCSD(T)), on ωB97X-D3(BJ) structures, with a shared spin–orbit shift and, unless the value is vertical, zero-point energy. A member may never have been made. Each ion has the lowest form that any start reached. Other isomers weren't searched for, and may lie lower. Thresholds of attachment aren't checked against measurements."], "members": [{"member": "e⁻ + VCl → V + Cl⁻", "note": "The methods disagree on the spin of V: the sextet is lower in PBE0-D3(BJ) and r²SCAN-D4, by up to 0.53 eV. The relaxed V is taken as the quartet in every method.", "ωB97M-V": 0.69, "PBE0-D3(BJ)": 1.16, "r²SCAN-D4": 1.37, "B2GP-PLYP-D3(BJ)": 0.67, "CCSD(T)": 0.62}, {"member": "e⁻ + VCl2 → VCl + Cl⁻", "ωB97M-V": 1.15, "PBE0-D3(BJ)": 1.19, "r²SCAN-D4": 1.18, "B2GP-PLYP-D3(BJ)": 1.28, "CCSD(T)": 1.46}, {"member": "e⁻ + VCl4 → VCl3 + Cl⁻", "note": "ωB97M-V is 0.42 eV from CCSD(T) for this value, so the main value is unsure. CCSD(T) is unsure, since its triples move it by 0.79 eV for this value.", "ωB97M-V": -0.75, "PBE0-D3(BJ)": -0.5, "r²SCAN-D4": -0.1, "B2GP-PLYP-D3(BJ)": -0.17, "CCSD(T)": -0.33}], "agreement": {"margin": 0.05, "all methods": {"on_each_member's_sign": {"agree": 3, "disagree": 0}, "on_each_pair's_order": {"agree": 2, "disagree": 1}}, "PBE0-D3(BJ) against ωB97M-V": {"on_each_member's_sign": {"agree": 3, "disagree": 0}, "on_each_pair's_order": {"agree": 2, "disagree": 0, "too_close_to_tell": 1}, "mean_difference": 0.253, "mean_absolute_difference_as_percent_of_the_mean_size": 29.3, "mean_absolute_difference_in_changes_between_members_as_percent_of_their_mean_size": 22.6}, "r²SCAN-D4 against ωB97M-V": {"on_each_member's_sign": {"agree": 3, "disagree": 0}, "on_each_pair's_order": {"agree": 2, "disagree": 1}, "mean_difference": 0.453, "mean_absolute_difference_as_percent_of_the_mean_size": 52.5, "mean_absolute_difference_in_changes_between_members_as_percent_of_their_mean_size": 34.2}, "B2GP-PLYP-D3(BJ) against ωB97M-V": {"on_each_member's_sign": {"agree": 3, "disagree": 0}, "on_each_pair's_order": {"agree": 3, "disagree": 0}, "mean_difference": 0.23, "mean_absolute_difference_as_percent_of_the_mean_size": 28.2, "mean_absolute_difference_in_changes_between_members_as_percent_of_their_mean_size": 31.6}, "CCSD(T) against ωB97M-V": {"on_each_member's_sign": {"agree": 3, "disagree": 0}, "on_each_pair's_order": {"agree": 3, "disagree": 0}, "mean_difference": 0.22, "mean_absolute_difference_as_percent_of_the_mean_size": 30.9, "mean_absolute_difference_in_changes_between_members_as_percent_of_their_mean_size": 25.8}}}, {"quantity": "the threshold at 0 K of dissociative ionisation, in eV", "methods_and_checks": ["A threshold is the least energy that an electron has to bring for the parts at rest, with no barrier or resonance calculated, and a negative one means that the step gives out energy. Single points in PySCF, in a triple-zeta basis with diffuse functions (quadruple zeta for CCSD(T)), on ωB97X-D3(BJ) structures, with a shared spin–orbit shift and, unless the value is vertical, zero-point energy. A member may never have been made. Each ion has the lowest form that any start reached. Other isomers weren't searched for, and may lie lower. The check that follows covers only the members that are marked as within it. On 16 measured thresholds of dissociative ionisation (of halomethanes, three hydrides and three carbonyls), ωB97M-V is off by a mean of 0.25 eV (2.1%), which passes the limit of 3% that was set beforehand, as do its trends."], "members": [{"member": "e⁻ + VCl → V⁺ + Cl + 2 e⁻", "ωB97M-V": 10.9, "PBE0-D3(BJ)": 11.04, "r²SCAN-D4": 11.31, "B2GP-PLYP-D3(BJ)": 10.86, "CCSD(T)": 11.0}, {"member": "e⁻ + VCl2 → VCl⁺ + Cl + 2 e⁻", "ωB97M-V": 12.13, "PBE0-D3(BJ)": 12.2, "r²SCAN-D4": 12.32, "B2GP-PLYP-D3(BJ)": 12.16, "CCSD(T)": 12.34}], "agreement": {"margin": 0.05, "all methods": {"on_each_member's_sign": {"agree": 2, "disagree": 0}, "on_each_pair's_order": {"agree": 1, "disagree": 0}}, "PBE0-D3(BJ) against ωB97M-V": {"on_each_member's_sign": {"agree": 2, "disagree": 0}, "on_each_pair's_order": {"agree": 1, "disagree": 0}, "mean_difference": 0.105, "mean_absolute_difference_as_percent_of_the_mean_size": 0.9, "mean_absolute_difference_in_changes_between_members_as_percent_of_their_mean_size": 5.7}, "r²SCAN-D4 against ωB97M-V": {"on_each_member's_sign": {"agree": 2, "disagree": 0}, "on_each_pair's_order": {"agree": 1, "disagree": 0}, "mean_difference": 0.3, "mean_absolute_difference_as_percent_of_the_mean_size": 2.6, "mean_absolute_difference_in_changes_between_members_as_percent_of_their_mean_size": 17.9}, "B2GP-PLYP-D3(BJ) against ωB97M-V": {"on_each_member's_sign": {"agree": 2, "disagree": 0}, "on_each_pair's_order": {"agree": 1, "disagree": 0}, "mean_difference": -0.005, "mean_absolute_difference_as_percent_of_the_mean_size": 0.3, "mean_absolute_difference_in_changes_between_members_as_percent_of_their_mean_size": 5.7}, "CCSD(T) against ωB97M-V": {"on_each_member's_sign": {"agree": 2, "disagree": 0}, "on_each_pair's_order": {"agree": 1, "disagree": 0}, "mean_difference": 0.155, "mean_absolute_difference_as_percent_of_the_mean_size": 1.3, "mean_absolute_difference_in_changes_between_members_as_percent_of_their_mean_size": 8.9}}}, {"quantity": "the threshold at 0 K of dissociative attachment, with the electron on what remains, in eV", "methods_and_checks": ["A threshold is the least energy that an electron has to bring for the parts at rest, with no barrier or resonance calculated, and a negative one means that the step gives out energy. Single points in PySCF, in a triple-zeta basis with diffuse functions (quadruple zeta for CCSD(T)), on ωB97X-D3(BJ) structures, with a shared spin–orbit shift and, unless the value is vertical, zero-point energy. A member may never have been made. Each ion has the lowest form that any start reached. Other isomers weren't searched for, and may lie lower. Thresholds of attachment aren't checked against measurements."], "members": [{"member": "e⁻ + VCl → V⁻ + Cl", "ωB97M-V": 3.82, "PBE0-D3(BJ)": 3.88, "r²SCAN-D4": 4.03, "B2GP-PLYP-D3(BJ)": 3.85, "CCSD(T)": 3.77}, {"member": "e⁻ + VCl2 → VCl⁻ + Cl", "ωB97M-V": 3.57, "PBE0-D3(BJ)": 3.76, "r²SCAN-D4": 3.89, "B2GP-PLYP-D3(BJ)": 3.65, "CCSD(T)": 3.69}], "agreement": {"margin": 0.05, "all methods": {"on_each_member's_sign": {"agree": 2, "disagree": 0}, "on_each_pair's_order": {"agree": 1, "disagree": 0}}, "PBE0-D3(BJ) against ωB97M-V": {"on_each_member's_sign": {"agree": 2, "disagree": 0}, "on_each_pair's_order": {"agree": 1, "disagree": 0}, "mean_difference": 0.125, "mean_absolute_difference_as_percent_of_the_mean_size": 3.4, "mean_absolute_difference_in_changes_between_members_as_percent_of_their_mean_size": 52.0}, "r²SCAN-D4 against ωB97M-V": {"on_each_member's_sign": {"agree": 2, "disagree": 0}, "on_each_pair's_order": {"agree": 1, "disagree": 0}, "mean_difference": 0.265, "mean_absolute_difference_as_percent_of_the_mean_size": 7.2, "mean_absolute_difference_in_changes_between_members_as_percent_of_their_mean_size": 44.0}, "B2GP-PLYP-D3(BJ) against ωB97M-V": {"on_each_member's_sign": {"agree": 2, "disagree": 0}, "on_each_pair's_order": {"agree": 1, "disagree": 0}, "mean_difference": 0.055, "mean_absolute_difference_as_percent_of_the_mean_size": 1.5, "mean_absolute_difference_in_changes_between_members_as_percent_of_their_mean_size": 20.0}, "CCSD(T) against ωB97M-V": {"on_each_member's_sign": {"agree": 2, "disagree": 0}, "on_each_pair's_order": {"agree": 1, "disagree": 0}, "mean_difference": 0.035, "mean_absolute_difference_as_percent_of_the_mean_size": 2.3, "mean_absolute_difference_in_changes_between_members_as_percent_of_their_mean_size": 68.0}}}]}